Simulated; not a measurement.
{"formula": "CrPS4", "space_group": "C2/m", "property": "electric field gradients and quadrupole couplings", "method": {"name": "r²SCAN+rVV10", "program": "dft", "known_error": "In our tests on 74 crystals, none a known magnet or with a U, 83 quadrupole couplings lay typically 10% from the measured ones, but small ones can be far off, and in four salts with nearly degenerate d orbitals Fe's Mössbauer splittings were mostly 1.6 to 3 times too large."}, "notes": ["The gradients are for atoms at rest. Vzz is the tensor's principal value of largest size. A coupling is the size of eQVzz/h, for the isotope's tabulated quadrupole moment Q (Stone, IAEA, INDC(NDS)-0833, 2021). A site's number counts its element's sites in the structure's order.", "The gradients are those of the magnetic state, whose order, uneven filling of the orbitals or slight distortion can give a site a gradient or an asymmetry that the structure's symmetry forbids. Where it makes a site's atoms differ, the largest is given. An NQR line leaves out the hyperfine field of that order, which would split it.", "The remaining notes are on the crystal's structure and ground state.", "Without a U, the gap in r²SCAN+rVV10 of a compound with moments on an open d shell can be several times too narrow.", "r²SCAN+rVV10 can choose the wrong magnetic order, or give one to a crystal that really has none."], "caution": "Some of these results are doubtful; see the notes after them.", "values": {"sites": {"Cr": {"Vzz_1e21_V_per_m2": -3.02, "asymmetry": 0.18, "isotope": "53Cr", "quadrupole_coupling_size_MHz": 11.0, "highest_NQR_line_MHz": 5.51}, "P": {"Vzz_1e21_V_per_m2": 2.48, "asymmetry": 0.98}, "S1": {"Vzz_1e21_V_per_m2": 13.9, "asymmetry": 0.18, "Vzz_axis": "at 14° to its shortest bond (to P)", "isotope": "33S", "quadrupole_coupling_size_MHz": 23.3, "highest_NQR_line_MHz": 11.7}, "S2": {"Vzz_1e21_V_per_m2": 16.2, "asymmetry": 0.3, "Vzz_axis": "along a (towards a neighbouring P)", "isotope": "33S", "quadrupole_coupling_size_MHz": 27.3, "highest_NQR_line_MHz": 13.8}, "S3": {"Vzz_1e21_V_per_m2": 16.9, "asymmetry": 0.53, "Vzz_axis": "towards a neighbouring P", "isotope": "33S", "quadrupole_coupling_size_MHz": 28.4, "highest_NQR_line_MHz": 14.8}}}, "structure": {"cell": {"a": 10.878, "b": 7.267, "c": 6.15, "beta": 92.06}, "sites": [["Cr", "4g", 0, 0.2453, 0], ["P", "4i", 0.2024, 0, 0.8359], ["S", "4i", 0.1294, 0, 0.1457], ["S", "4i", 0.3935, 0, 0.8097], ["S", "8j", 0.1343, 0.2335, 0.7013]], "relaxed_in": "r²SCAN+rVV10", "starting_structure": "a measured one from the Crystallography Open Database"}, "ground_state": {"method": "r²SCAN+rVV10", "program": "dft", "energy_above_hull_meV_per_atom": 0, "magnetic_order": "antiferromagnetic"}, "notes_on_the_results": {"notes": ["By Löwdin's projections, S1's p orbital along the axis of Vzz holds 1.21 electrons, and the two across it 1.60 each on average; S2's p orbital along the axis of Vzz holds 1.21 electrons, and the two across it 1.67 each on average; S3's p orbital along the axis of Vzz holds 1.18 electrons, and the two across it 1.68 each on average. These counts move charge from anions to cations, so they compare only between sites with like neighbours, and to about 0.03 electron. They can explain a change of tens of percent in a gradient, but no smaller one.", "Where the asymmetry is near 1, Vzz's sign and axis say little.", "The remaining notes are on the crystal's structure and ground state.", "The crystal's relaxation began in space group C2 with 12 atoms in the primitive cell, and ended within 0.03 Å of the higher symmetry of space group C2/m."]}, "run_times": {"this_property": ["r²SCAN+rVV10 single point with electric field gradients (24 atoms, 96 k-points, spin-polarised): 26 s on 16 vCPUs (AMD EPYC).", "r²SCAN+rVV10 single point (24 atoms, 96 k-points, spin-polarised): 35 s on 16 vCPUs (AMD EPYC).", "Together these used 16 vCPU-minutes."]}}